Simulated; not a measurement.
{"formula": "LiOsF6", "space_group": "R-3", "property": "magnetic ground state among collinear orders", "method": {"name": "r²SCAN", "program": "dft", "known_error": "On insulators without a U in our tests, it told rightly whether a magnet has a net moment or is an antiferromagnet in 124 of 135, missed measured ordered moments by 0.4 μB on average, and gave an order to 9 of 22 that really have none. Its competing phases and elements may have used one too. Put on one zero, their energies agreed within 0.13 meV per atom in nine of ten, but about one magnetic run in fifty ended in another state."}, "notes": ["The moments are spins alone, and a site's is that within a sphere whose radius is about 0.4 of its atom's shortest bond. That holds only a third to three quarters of a 4d or 5d ion's spin.", "The values with spin–orbit coupling rest on a further run, with no atom moved and the spins started along c. All the others leave it out.", "With spin–orbit coupling a gap in r²SCAN is usually too narrow, so it needn't be nearer the real one than the gap without.", "The magnetic orders were compared without spin–orbit coupling, which is strong on Os, and can change which is lowest."], "caution": "Some of these results are doubtful; see the notes after them.", "values": {"magnetic_order": "antiferromagnetic", "kind_of_order_is_decided_in_this_method": true, "net_moment_μB_per_formula_unit": 0.0, "site_moments_μB": {"Os": [1.41, -1.41], "F": [0.12, -0.12]}, "with_spin_orbit": {"sizes_of_spin_moments_μB": {"Os": 1.37}}, "without_it_on_the_same_k_points": {"sizes_of_spin_moments_μB": {"Os": 1.41}}, "list_of_orders": [{"order": "the ground state's order (spins opposed in 2/3 of the Os–Os pairs at 5.05 Å and 2/3 at 5.39 Å)", "energy_meV_per_magnetic_atom": -1.9}, {"order": "spins opposed in none of the Os–Os pairs at 5.05 Å and all at 5.39 Å", "energy_meV_per_magnetic_atom": -1.7}, {"order": "spins opposed in 2/3 of the Os–Os pairs at 5.05 Å and 1/3 at 5.39 Å", "energy_meV_per_magnetic_atom": -1.4}, {"order": "parallel spins", "energy_meV_per_magnetic_atom": 0}]}, "structure": {"cell": {"a": 5.052, "c": 13.583}, "sites": [["Li", "3a", 0, 0, 0], ["Os", "3b", 0, 0, 0.5], ["F", "18f", 0.0117, 0.3822, 0.2471]], "relaxed_in": "r²SCAN", "starting_structure": "a calculated one from the Materials Project"}, "ground_state": {"method": "r²SCAN", "program": "dft", "energy_above_hull_meV_per_atom": 0}, "notes_on_the_results": {"notes": ["By their coarse meshes of k-points, the list's energies can be several meV off.", "Spins are opposed in 2/3 of the Os–Os pairs at 5.05 Å and in 2/3 at 5.39 Å. The spins form alternating (012) layers, 3.7 Å apart.", "This is the lowest state found from five collinear starts. The list's distances and energies, per Os, are from rougher runs with fewer k-points, on the structure relaxed from parallel spins. With the full k-points, and relaxed only where that promised a gain, this state lies 1.9 meV per Os below parallel spins. Relaxing this order promised next to no gain, so its structure is the one to which the parallel start relaxed. The list leaves out the state without moments, which lies at +1575.", "Without a U, the gap in r²SCAN of a compound with moments on an open d shell can be several times too narrow."]}}